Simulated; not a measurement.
{"formula": "TaON", "space_group": "P2_1/c", "property": "band gap's change with temperature", "method": {"name": "the non-adiabatic theory of Allen, Heine and Cardona, with r²SCAN's electrons and harmonic phonons from displaced atoms in a supercell", "program": "VASP 6.6.1, with our DFT code for the Born charges, the electronic permittivity and the expansion's effect on the gap; UPET 0.3.1 for the learned potentials; phonopy 4.13.0 to test the phonons; and our own scripts for the force constants, the longest polar waves, Fröhlich's estimate and the expansion", "known_error": "In our tests on tetrahedral group IV, III–V and II–VI semiconductors, 12 slopes near 300 K were typically 12% off measurement, mostly too gentle, and 15 zero-point shifts 40% off (most against the values in Miglio et al., arXiv:2011.12765), mostly too large in size, but other crystals may err far more: in LiH the method missed nearly all of the gap's measured fall from 0 to 300 K."}, "notes": ["Each shift, and each change of the cell, is from the static crystal, whose atoms are at rest. A band edge's shift is positive upward in energy. The edges' wave vectors are the ground state's, and a real or warm crystal may order its valleys otherwise. Excitons, spin–orbit coupling and the phonons' anharmonicity are left out.", "The thermal expansion is by the quasi-harmonic approximation to first order, in the learned potential PET-OMAD, on a structure that the potential relaxed and DFT didn't. Its strains are put on the cell that is given, and DFT gives their effect on the gap.", "Such potentials' expansions are typically 10 to 20% off measurement, and sometimes far more, and they often err on which axis expands more.", "The phonons were calculated in one supercell, of 96 atoms and with one wave vector for its electrons, and interpolated to a mesh of 16×14×14, with a correction for longer polar waves.", "A broadening of the levels by 20 meV leaves the polar phonons' part of the slope unsure by about 20%, and usually too steep.", "With Ta, spin–orbit coupling can change an edge and its shift.", "Fröhlich's binding, αħω, is what the field of the polar phonons alone would give a carrier at its band edge, and is only for comparison. Its mass is the square of the mean of √m over directions and over the edge's bands, a polar phonon's energy from the edge.", "A band edge's k is in the reciprocal vectors of the cell that is given.", "The remaining notes are on the crystal's structure and ground state.", "The gap in r²SCAN is typically 20 to 30% too narrow, by our tests."], "caution": "Some of these results are doubtful; see the notes after them.", "values": {"slope_at_300_K_meV_per_K": null, "zero_point_shift_meV": null, "shift_at_300_K_meV": null, "change_from_0_to_300_K_meV": null, "band_gap_at_300_K_in_r²SCAN_eV": null, "by_vibrations_at_a_fixed_lattice": {"slope_at_300_K_meV_per_K": -0.24, "zero_point_shift_meV": -239, "shift_at_300_K_meV": -274}, "valence_edge_at_a_fixed_lattice": {"at": "a point near k = (0, 0.29, 0)", "slope_at_300_K_meV_per_K": 0.2, "zero_point_shift_meV": 149, "shift_at_300_K_meV": 180}, "conduction_edge_at_a_fixed_lattice": {"at": "the zone-boundary point k = (0.5, 0, 0)", "slope_at_300_K_meV_per_K": -0.04, "zero_point_shift_meV": -90, "shift_at_300_K_meV": -94}, "frohlich_coupling": {"hole": 1.5, "electron": 1.1}, "frohlich_binding_meV": {"hole": 128, "electron": 91}, "frohlich_mass_m_e": {"hole": 1.9, "electron": 0.95}, "mean_electronic_permittivity": 7.9, "mean_static_permittivity": 24.7, "mean_polar_phonon_meV": 86, "mean_phonon_meV": 52, "rms_displacement_along_one_axis_pm": {"N": {"0 K": 4.7, "300 K": 5.8}, "O": {"0 K": 5.1, "300 K": 6.7}, "Ta": {"0 K": 2.4, "300 K": 4.5}}}, "structure": {"cell": {"a": 4.971, "b": 5.035, "c": 5.186, "beta": 99.63}, "sites": [["Ta", "4e", 0.2069, 0.0453, 0.2839], ["O", "4e", 0.4378, 0.1742, 0.653], ["N", "4e", 0.0558, 0.744, 0.5211]], "relaxed_in": "r²SCAN", "starting_structure": "a measured one from the Crystallography Open Database"}, "ground_state": {"method": "r²SCAN", "program": "our DFT code", "energy_above_hull_meV_per_atom": 0, "band_gap_eV": 2.34, "band_gap_with_spin_orbit_eV": 2.33, "magnetic_order": "none"}, "notes_on_the_results": {"notes": ["The expansion changes the volume by +0.55% at 0 K and +0.74% at 300 K, by which temperature it has changed a by +0.37%, b by +0.24% and c by +0.16%.", "That would move the gap by 0 meV at 0 K and +1 meV at 300 K, with a slope of +0.002 meV/K.", "A check by a second learned potential gave no usable result.", "With that expansion the gap's shifts at 0 and 300 K would be −239 and −274 meV, with a slope of −0.236 meV/K. Those totals are too unsure to be among the values, and the shifts at a fixed lattice aren't those of a real crystal.", "Halving that mesh moves the shifts at 0 and 300 K by 7 and 6 meV, and the slope by 0.01 meV/K.", "In VASP's runs for the vibrations, the gap between the wave vectors of the ground state's edges is 2.33 eV before any shift.", "The remaining notes are on the crystal's structure and ground state.", "Only estimates put some other structures of this formula higher, so one may still be lower. They rest partly on a stored DFT result in ABINIT's r²SCAN, shifted by a fit to the scale of our DFT code's r²SCAN, and partly on a structure that a learned potential relaxed, and DFT didn't."]}, "run_times": {"this_property": ["Our DFT code, r²SCAN single point, 5 runs (12 atoms): from 4 s (120 k-points) to 23 s (280 k-points) on 4 vCPUs (AMD EPYC), summing to 76 s.", "Our DFT code, r²SCAN DFPT permittivity and Born charges with their ground state (12 atoms, 120 k-points, 480-point k-mesh for the field's response in a reduced basis): 1.7 min on 16 vCPUs (AMD EPYC).", "The learned potential PET-OMAD, relaxation, and quasi-harmonic phonons in supercells (12-atom unit cell): 2.4 min on 4 vCPUs (Intel Xeon).", "Our DFT code, r²SCAN single point with band energies, 7 runs (12 atoms, 80 k-points): from 6 s (bands at 16 k-points) to 10 s (bands at 74 k-points) on 4 vCPUs (AMD EPYC), summing to 61 s.", "The learned potential PET-MAD, relaxation, and quasi-harmonic phonons in supercells (12-atom unit cell): 3.3 min on 4 vCPUs (AMD EPYC)."]}}